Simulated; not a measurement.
{"formula": "Rb4SrMn3F12", "space_group": "Im-3m", "property": "magnetic ordering temperature, exchange couplings and magnons", "method": {"name": "r²SCAN+U (U = 1.7 eV on Mn) fit to collinear orders' energies, with a classical Monte Carlo", "program": "The DFT code and UppASD 6.0.2", "known_error": "On oxides and fluorides with a U it was mostly too low, and came within a quarter of the measured ordering temperature for 7 of 9 in our first test but only 1 of 11 in a second, where it gave 0.1 to 2 times the measured one, and it was far too high for a ferromagnetic iodide."}, "notes": ["The couplings are from the energies of collinear orders, with the relaxed crystal held. 11 runs were made, in cells of up to 40 atoms. The k-meshes have 18 to 27 points.", "The magnons are from linear spin-wave theory without anisotropy.", "The Curie–Weiss temperature is much rougher than an ordering temperature, and can have the wrong sign where couplings compete.", "A coupling's neighbours are the number of such pairs that an atom of its first site has, on average.", "With the same couplings, quantum spins S would have mean-field and Curie–Weiss temperatures (S + 1)/S times as large as these classical ones.", "With a U the couplings and magnons may still be too strong. Classical spins order too low, which can hide that in the temperature.", "The remaining notes are on the crystal's structure and ground state.", "In our tests on five chlorides and bromides, the gap in r²SCAN with a U was up to 1.5 eV too narrow. We have tested no fluoride, whose gap may be several eV too narrow.", "r²SCAN+U can choose the wrong magnetic order, or give one to a crystal that really has none."], "values": {"neel_temperature_K": 41, "mean_field_temperature_K": 65, "curie_weiss_temperature_K": -67, "model_keeps_the_order": true, "magnon_bandwidth_meV": 6.7, "fastest_magnon_speed_km_per_s": 2.6, "mean_spins_with_what_they_induce_μB": {"Mn": 5.0}, "chief_couplings": [{"pair": "Mn–Mn", "distance_Å": 4.36, "neighbours": 4, "spins": "opposed", "J_meV": -4.26}, {"pair": "Mn–Mn", "distance_Å": 6.17, "neighbours": 8, "spins": "parallel", "J_meV": -0.02}, {"pair": "Mn–Mn", "distance_Å": 7.56, "neighbours": 8, "spins": "opposed", "J_meV": 0.0}, {"pair": "Mn–Mn", "distance_Å": 8.73, "neighbours": 2, "spins": "parallel", "J_meV": -0.02}, {"pair": "Mn–Mn", "distance_Å": 8.73, "neighbours": 4, "spins": "parallel", "J_meV": -0.01}]}, "structure": {"cell": {"a": 8.725}, "sites": [["Rb", "8c", 0.25, 0.25, 0.25], ["Sr", "2a", 0, 0, 0], ["Mn", "6b", 0, 0.5, 0.5], ["F", "12d", 0.25, 0, 0.5], ["F", "12e", 0.2661, 0, 0]], "relaxed_in": "r²SCAN+U (U = 1.7 eV on Mn)", "starting_structure": "a calculated one from the Alexandria database"}, "ground_state": {"method": "r²SCAN+U", "program": "dft", "energy_above_hull_meV_per_atom": 33, "magnetic_order": "antiferromagnetic"}, "notes_on_the_results": {"notes": ["They are fitted to E = −Σ J e·e over pairs of unit vectors, so a positive J favours parallel spins. There are 5 couplings, out to 8.7 Å, which take in those of longer bonds. The fit misses the energies by 0.00 meV per spin, where those energies span 17 meV per spin.", "All of one atom's couplings add up to: Mn +16.8 meV. In such a sum each counts as positive where it favours this order. In the model, parallel spins lie 17 meV per spin above this order, with the structure held.", "In the model this order is stable against every small turn, so no spiral, canting or other order lies lower."]}, "run_times": {"this_property": ["r²SCAN+U single point, 4 runs (3×3×3 k-mesh, spin-polarised): from 22 s (20 atoms) to 53 s (40 atoms) on 4 vCPUs (Intel Xeon), summing to 2.5 min.", "r²SCAN+U single point, 7 runs (40 atoms, spin-polarised): from 9 s to 33 s (both of those: 18 k-points) on 16 vCPUs, summing to 2.3 min.", "UppASD, classical Heisenberg Monte Carlo temperature scan with the model's ground state and spin waves (6 spins and 78 couplings per cell, supercells of some thousands of spins): 24 s on 16 vCPUs (AMD EPYC).", "Together these used 53 vCPU-minutes."]}}